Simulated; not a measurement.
{"title": "First ligand exchange, on dried amorphous SiO₂, with strained, exposed Si and 1.4 free OH per nm²: SiH₃(NiPr₂) binds at O–H and loses NiPr₂ as HNiPr₂", "sort": "first ligand exchange", "process": "Steps of this sort occur in a precursor's half-cycle of atomic layer deposition. These molecules and this surface are one of many combinations that were calculated for comparison, and need not be a working process.", "equation": "O–H* + SiH₃(NiPr₂) → O–SiH₃* + HNiPr₂", "notation": "A star marks what is bound to the surface. NiPr₂ is diisopropylamido.", "surface": "dried amorphous SiO₂, with strained, exposed Si and 1.4 free OH per nm²", "molecules": ["SiH₃(NiPr₂), (diisopropylamino)silane (DIPAS)", "HNiPr₂, diisopropylamine"], "series": [{"series": "on several surfaces: SiH₃(NiPr₂) binds at X–H and loses NiPr₂ as HNiPr₂", "what_changes": "the surface", "here": "dried amorphous SiO₂, with strained, exposed Si and 1.4 free OH per nm²"}], "method": {"slab": "The slab was cut from a glass that the learned potential PET-MAD-S 1.6 quenched from the melt, and that r²SCAN+rVV10 relaxed to zero stress. Its lower part is held, and the cut bonds there are capped with H or OH. That potential chose which silanols to condense, and annealed the top, and r²SCAN+rVV10 then chose among several forms. This is one patch of 1.5 nm² of one glass, whose sites differ from each other and from other patches'. It has strained small rings, and hollows about 5 Å deep. Its two silanols are a vicinal pair, with no hydrogen bond. One top Si is strongly flattened, and may be unusually reactive. For this record DFT relaxed all but the 34 held atoms of the slab's 95 (Si₂₉H₈O₅₈), in a periodic cell of 12.05 by 12.04 Å at 91° (1.45 nm²) that is 27.5 Å high. Any DFT that went into making the slab beforehand, as for its lattice constants, was done in our DFT code, another plane-wave PAW code.", "dft": "Plane-wave PAW DFT in VASP 6.6.1, with a cutoff of 500 eV, the Γ point alone, Gaussian smearing of 0.01 eV and a dipole correction. Each gas is one molecule in a box, at the same cutoff. The PAW datasets are VASP's C_GW_new, H_GW, N_GW_new, O_GW_new and Si, whose projectors are applied in real space on slabs. Structures were converged on r²SCAN+rVV10's own forces, to 0.03 eV/Å unless a doubt says otherwise, by our optimiser, in which a learned potential only chooses the next point. Each energy is then a single point from a fresh start, with its total moment held at a whole number. Where a closed shell on a slab had orbitals that polarise easily, or a narrow gap, a start with opposed moments was tried too, and a triplet if that won, if the gap was narrow or, in r²SCAN+rVV10, if one atom had filled and empty levels close together. A molecule with a small gap was tried at other total moments. Other methods began from r²SCAN+rVV10's moments, and on a slab kept an open shell's total. The lowest state is given, and that search can miss a lower one. The values in HSE06-D3(BJ), rev-vdW-DF2 and RPBE are such single points on r²SCAN+rVV10's structures, and not those methods' own minima or saddles. RPBE has no dispersion term, so can put a state that dispersion binds, as it does a large adsorbed molecule, far too high. Short launches in RPBE start each run, seed its spins, and print the charges of r²SCAN+rVV10's orbitals, which they then hold still. Their energies and forces, of which VASP can warn, aren't used.", "search": "Paths were searched with the potential PET-MAD (PET-MAD-S 1.6, learned from r²SCAN without spin), with D3(BJ) added. From 2 choices of reacting atoms it relaxed 224 poses with the bonds half made, tried to climb from 32 of them to saddles, and drove the bonds from 20 other starts, and found 51 paths, repeats included. A second learned potential made 182 further searches for saddles and relaxed 200 poses of the adsorbed gas. The path that is given began as the second potential's proposal. 9 of the lowest paths were then tried in DFT. The record gives one that runs downhill from the gas if there is one, and otherwise the lowest, preferring those without side reactions. Each saddle has a negative curvature in DFT, and was followed down on both sides. A lower path, or another reaction altogether, may exist. Any barrier between the gas and the path's start wasn't searched for in DFT.", "clusters": "A value “on a cluster” is the slab's in HSE06-D3(BJ), plus the named method's less HSE06-D3(BJ)'s on C6H21NOSi2, which is cut from each structure around the reacting atoms, with H on its 3 cut bonds. A gas is its own cluster. Those runs are PySCF's, all-electron and scalar-relativistic (X2C), with density fitting and no counterpoise correction. The functionals are in x2c-TZVPPall with added diffuse functions, and the VV10 and rVV10 terms are evaluated on densities that were converged without them. CCSD(T) is on restricted Hartree–Fock orbitals in x2c-TZVPPall, with a frozen core, and without the empty natural orbitals that MP2 and HSE06 hardly fill. MP2 adds those orbitals and the step to x2c-QZVPPall with diffuse functions, without extrapolating. Whatever the cluster leaves out, such as most of a molecule's binding by dispersion, stays the hybrid's. As a test of the cut, the change from r²SCAN+rVV10 to HSE06-D3(BJ) in the barrier differs by 0.02 eV between cluster and slab, or 8% of that value. In six other cases, ωB97M-V's values on a cluster lay a mean 0.07 eV (6%) from its values on the whole slab in our DFT code, mostly binding more, and 0.19 eV (25%) for one adsorption.", "zero_point_terms": "They are harmonic, from the vibrations of 12 atoms at and around the reacting bonds, with all the others held. Each is for r²SCAN+rVV10's own states, and needn't suit a method whose value is between others. None is given for a value whose free molecule isn't wholly among those atoms. DFT's are from central differences of 0.03 Å, which soften the turning of an X–H, so that a free H₂'s or HF's reads up to about 200i cm⁻¹. "}, "known_errors": ["This sort of step missed our check against measurements. Against 4 measured apparent activation energies, of silanes with silica's OH and of water with Al–CH₃, with zero-point terms added, r²SCAN+rVV10 was off by 0.27 eV on average (31% of their mean size), and too low in 2. On the same structures the error was 0.26 eV (30%) in HSE06-D3(BJ), 0.28 eV (33%) in rev-vdW-DF2, 0.48 eV (56%) in RPBE. Of 5 differences over 0.3 eV between those cases, r²SCAN+rVV10 had the right sign in 3, and was off by 0.45 eV (55%) on average. One reference was measured in supercritical CO₂, and one is our slope through two measured rates. No barrier of a metal precursor, or on a nitride, was checked. As a rough test of energies, one molecule's ligand exchanges in r²SCAN+rVV10 released this share of a whole cycle's measured heat, which includes the film's condensation: 72% for Al₂O₃. These checks, and any counts of repeated searches, are from calculations in our DFT code, another code. On our DFT code's structures for 81 cases, VASP's barriers and energies differed from that code's by a mean 0.016 eV in r²SCAN+rVV10 (1.4% of their mean size), by 0.009 eV or less in HSE06-D3(BJ) and RPBE (under 1%), and by 0.031 eV in rev-vdW-DF2 (3%). In the 38 quickest of 64 cases that were repeated whole, r²SCAN+rVV10's values differed by a median 0.013 eV (1%). But three of those searches ended with another path or site, and had values up to fourfold, or 1.5 eV, apart.", "In 97 random steps of this kind, searched with one potential, a second search with twice the tries found a path more than 0.1 eV lower, or one with no barrier, in 16, where barriers averaged 0.9 eV. Three slower ones hadn't ended, and neither search can find a mechanism that wasn't among its routes.", "In our DFT code, a finer k-mesh moved barriers and reaction energies by under 0.01 eV on average (under 1%), and by 0.17 eV at most.", "Reactions weren't tested so. Those tests were in our DFT code.", "Energies are electronic ones, extrapolated to no smearing, with no zero-point, thermal or entropy terms and no spin–orbit coupling. They hold for this slab and coverage, and the slab's size wasn't varied for this case."], "reacting_bonds": {"site_and_mechanism": "at an OH bonded to one Si, with that group's own hydrogen", "bonds_to_form": ["H95–N103", "Si96–O94"], "bonds_to_break": ["O94–H95"], "bonds_free_to_break_or_stay": ["Si96–N103"]}, "outcome": "One saddle was found on the path. The path's largest rise is from the path's end to the products apart.", "values": [{"quantity": "barrier", "definition": "The energy of the saddle less that of the adsorbed complex. The path itself starts 0.07 eV above the latter, and no barrier between those two was calculated.", "eV": {"r²SCAN+rVV10": 0.28, "CCSD(T) on a cluster": 0.29, "HSE06-D3(BJ)": 0.28, "rev-vdW-DF2": 0.19, "RPBE": 0.42, "ωB97M-V on a cluster": 0.27}, "agreement": "The slab's 3 methods with dispersion span 0.09 eV, or 32% of r²SCAN+rVV10's value.", "zero_point_term_to_add_eV": {"r²SCAN+rVV10": 0.03}}, {"quantity": "saddle's energy from the gas", "definition": "The energy of the saddle less that of the reactants apart. It's negative where the saddle lies below the gas's level.", "eV": {"r²SCAN+rVV10": -0.64, "CCSD(T) on a cluster": -0.62, "HSE06-D3(BJ)": -0.66, "rev-vdW-DF2": -0.67, "RPBE": 0.94, "ωB97M-V on a cluster": -0.65}, "agreement": "The slab's 3 methods with dispersion agree on the sign, and span 0.03 eV, or 5% of r²SCAN+rVV10's value. RPBE, without dispersion, has the opposite sign to r²SCAN+rVV10."}, {"quantity": "reverse barrier", "definition": "The energy of the saddle less that of the path's end.", "eV": {"r²SCAN+rVV10": 0.87, "CCSD(T) on a cluster": 0.98, "HSE06-D3(BJ)": 0.9, "rev-vdW-DF2": 0.74, "RPBE": 0.95, "ωB97M-V on a cluster": 0.93}, "agreement": "The slab's 3 methods with dispersion span 0.16 eV, or 18% of r²SCAN+rVV10's value.", "zero_point_term_to_add_eV": {"r²SCAN+rVV10": -0.01}}, {"quantity": "largest rise", "definition": "Each method's own largest rise from one state to a later one, between the reactants and the products, among the states that it calculated. In r²SCAN+rVV10 it's from the path's end to the products apart.", "eV": {"r²SCAN+rVV10": 0.7, "CCSD(T) on a cluster": 0.7, "HSE06-D3(BJ)": 0.72, "rev-vdW-DF2": 0.64, "RPBE": 0.94, "ωB97M-V on a cluster": 0.72}, "agreement": "The slab's 3 methods with dispersion span 0.08 eV, or 11% of r²SCAN+rVV10's value."}, {"quantity": "adsorption energy"}, {"quantity": "reaction energy", "definition": "The energy of the products apart less that of the reactants apart. It's negative where the step releases energy. The surface after was relaxed from this path's end, and may not be in its lowest form.", "eV": {"r²SCAN+rVV10": -0.81, "CCSD(T) on a cluster": -0.9, "HSE06-D3(BJ)": -0.84, "rev-vdW-DF2": -0.76, "RPBE": -0.68, "ωB97M-V on a cluster": -0.87}, "agreement": "The slab's 3 methods with dispersion agree on the sign, and span 0.08 eV, or 10% of r²SCAN+rVV10's value. RPBE, without dispersion, has the same sign as r²SCAN+rVV10."}, {"quantity": "reaction energy to the lowest product found", "definition": "The same equation's energy, to the lowest product of a separate search over sites and conformers, which a learned potential proposed and DFT relaxed. No path to that product was calculated. This case's series take this value. Its route or site, before it relaxed: at an OH bonded to one Si, with that group's own hydrogen. In it O91 is bonded to Si72 and Si96; Si96 is bonded to H98, H99, H97 and O91. It's the lower of the two in r²SCAN+rVV10, but in RPBE the product of the plain reaction energy lies lower.", "eV": {"r²SCAN+rVV10": -0.87, "HSE06-D3(BJ)": -0.9, "rev-vdW-DF2": -0.82, "RPBE": -0.63}, "agreement": "The slab's 3 methods with dispersion agree on the sign, and span 0.08 eV, or 9% of r²SCAN+rVV10's value. RPBE, without dispersion, has the same sign as r²SCAN+rVV10."}, {"quantity": "reaction energy before anything leaves", "definition": "The energy of the path's end less that of the reactants apart.", "eV": {"r²SCAN+rVV10": -1.51, "CCSD(T) on a cluster": -1.6, "HSE06-D3(BJ)": -1.56, "rev-vdW-DF2": -1.41, "RPBE": -0.02, "ωB97M-V on a cluster": -1.58}, "agreement": "The slab's 3 methods with dispersion agree on the sign, and span 0.15 eV, or 10% of r²SCAN+rVV10's value."}, {"quantity": "desorption energy of what leaves", "definition": "The energy of the products apart less that of the path's end. It includes the surface's relaxation afterwards, and no barrier to it was searched for.", "eV": {"r²SCAN+rVV10": 0.7, "CCSD(T) on a cluster": 0.7, "HSE06-D3(BJ)": 0.72, "rev-vdW-DF2": 0.64, "RPBE": -0.66, "ωB97M-V on a cluster": 0.72}, "agreement": "The slab's 3 methods with dispersion agree on the sign, and span 0.08 eV, or 11% of r²SCAN+rVV10's value. RPBE, without dispersion, has the opposite sign to r²SCAN+rVV10."}], "rate_constants": {"about": "log₁₀ of rates in s⁻¹ over one saddle at one site, by harmonic transition-state theory. Each takes its method's energies, and r²SCAN+rVV10's quantum vibrations of the atoms that the zero-point terms cover, with those under 50 cm⁻¹ raised to that. The spread is that of the methods with dispersion. It isn't the whole error, since tunnelling, other paths, anharmonic motion and the other atoms' entropy are left out. None is given where a barrier is too low for the theory, or from a molecule that the method binds by under 3kT. They haven't been checked against measurements, and aren't rates of growth or etching.", "tables": [{"of": "From the adsorbed complex over the saddle. The molecule can desorb instead, so this doesn't rank gases by how readily they react. Another stretch of the step rises by more than this barrier, so the whole step can be slower.", "rates": [{"celsius": 100, "log10_per_second": {"r²SCAN+rVV10": 7.9, "CCSD(T) on a cluster": 7.8, "HSE06-D3(BJ)": 8.0, "rev-vdW-DF2": 9.2, "RPBE": null, "ωB97M-V on a cluster": 8.1}, "spread_in_decades": 1.4}, {"celsius": 200, "log10_per_second": {"r²SCAN+rVV10": 8.8, "CCSD(T) on a cluster": 8.7, "HSE06-D3(BJ)": 8.8, "rev-vdW-DF2": 9.8, "RPBE": null, "ωB97M-V on a cluster": 8.9}, "spread_in_decades": 1.1}, {"celsius": 300, "log10_per_second": {"r²SCAN+rVV10": 9.4, "CCSD(T) on a cluster": 9.3, "HSE06-D3(BJ)": 9.4, "rev-vdW-DF2": 10.2, "RPBE": null, "ωB97M-V on a cluster": 9.5}, "spread_in_decades": 0.9}, {"celsius": 400, "log10_per_second": {"r²SCAN+rVV10": 9.8, "CCSD(T) on a cluster": 9.7, "HSE06-D3(BJ)": 9.8, "rev-vdW-DF2": 10.5, "RPBE": null, "ωB97M-V on a cluster": 9.9}, "spread_in_decades": 0.8}]}, {"of": "Backwards from the path's end over the saddle. The molecule can desorb instead, so this doesn't rank gases by how readily they react.", "rates": [{"celsius": 100, "log10_per_second": {"r²SCAN+rVV10": 0.2, "CCSD(T) on a cluster": -1.3, "HSE06-D3(BJ)": -0.2, "rev-vdW-DF2": 2.0, "RPBE": null, "ωB97M-V on a cluster": -0.7}, "spread_in_decades": 3.3}, {"celsius": 200, "log10_per_second": {"r²SCAN+rVV10": 2.6, "CCSD(T) on a cluster": 1.5, "HSE06-D3(BJ)": 2.3, "rev-vdW-DF2": 4.0, "RPBE": null, "ωB97M-V on a cluster": 1.9}, "spread_in_decades": 2.5}, {"celsius": 300, "log10_per_second": {"r²SCAN+rVV10": 4.2, "CCSD(T) on a cluster": 3.2, "HSE06-D3(BJ)": 3.9, "rev-vdW-DF2": 5.3, "RPBE": null, "ωB97M-V on a cluster": 3.6}, "spread_in_decades": 2.1}, {"celsius": 400, "log10_per_second": {"r²SCAN+rVV10": 5.3, "CCSD(T) on a cluster": 4.5, "HSE06-D3(BJ)": 5.0, "rev-vdW-DF2": 6.3, "RPBE": null, "ωB97M-V on a cluster": 4.8}, "spread_in_decades": 1.8}]}]}, "notes": ["Where two minima follow each other on the path, the saddle between them wasn't located. They can differ in conformation or in bonding.", "HSE06-D3(BJ)'s exact exchange is on VASP's coarser grid (PRECFOCK = Fast). "], "states": {"about": "All of these are r²SCAN+rVV10's, unless a key names another method. An atom's number is its place in the cell, and a bonded neighbour is any atom within about 1.3 times the sum of the covalent radii, which at a saddle can be a mere contact. Energies count from the surface before the step, with any arriving gas far away. An imaginary wavenumber is from DFT's curvature along a direction that the optimiser's model gave, so its size is roughly a lower limit. Stiff vibrations are the harmonic ones above 1300 cm⁻¹, of the atoms around the reacting bonds alone. A slab's gap and edges are those of the whole thin slab at its k-points, surface states and underside included, so they aren't the material's own. Where a molecule has no bound empty level, its LUMO is a state of its box. The dipole is the whole cell's, and is positive where its positive end is on top. Bader's charges are from VASP's smooth valence density, in basins that critic2 found, and in tests lay up to 0.23 e from those of our DFT code (about 6% of Si's, and 10% of H's). ", "in_order": [{"state": "the surface before the step", "is": "a minimum", "lengths_Å": {"O94–H95": 0.96}, "stiff_vibrations_per_cm": [3848], "bonded_neighbours_Å": {"O94": "H95 0.96, Si79 1.62", "H95": "O94 0.96"}, "bader_charges_e": {"O94": -1.46, "H95": 0.67}, "gap_eV": {"r²SCAN+rVV10": 5.79, "HSE06-D3(BJ)": 6.89}, "band_edges_from_the_vacuum_eV": {"r²SCAN+rVV10": {"highest_filled": -8.0, "lowest_empty": -2.22}, "HSE06-D3(BJ)": {"highest_filled": -8.95, "lowest_empty": -2.05}}, "dipole_e_Å": -0.42}, {"state": "the arriving gas", "is": "a molecule of SiC₆H₁₇N", "lengths_Å": {"Si96–N103": 1.72}, "stiff_vibrations_per_cm": [1367, 1401, 2144, 2209, 2221, 2992, 3025], "bonded_neighbours_Å": {"Si96": "H98 1.48, H99 1.48, H97 1.49, N103 1.72", "N103": "C101 1.47, C104 1.47, Si96 1.72"}, "bader_charges_e": {"Si96": 2.74, "N103": -1.56}, "homo_lumo_gap_eV": {"r²SCAN+rVV10": 4.94, "HSE06-D3(BJ)": 5.33}}, {"state": "the adsorbed complex", "is": "a minimum off the path, the lowest that was found with the gas whole, which may lie at another site", "energy_eV": -0.92, "lengths_Å": {"Si96–N103": 1.76, "N103–H95": 1.69, "Si96–H95": 2.6}, "stiff_vibrations_per_cm": [1338, 1392, 2189, 2250, 2256, 2834, 2998, 3016], "bonded_neighbours_Å": {"H95": "O94 1.01", "Si96": "H99 1.48, H98 1.48, H97 1.49, N103 1.76", "N103": "C101 1.49, C104 1.50, Si96 1.76"}, "bader_charges_e": {"H95": 0.67, "Si96": 2.71, "N103": -1.5, "sum over the atoms from the gas": 0.09}, "gap_eV": {"r²SCAN+rVV10": 3.97, "HSE06-D3(BJ)": 4.85}, "dipole_e_Å": -0.33}, {"state": "the path's start", "is": "a minimum", "energy_eV": -0.85, "lengths_Å": {"H95–N103": 1.78, "Si96–O94": 3.19, "O94–H95": 1.0, "Si96–N103": 1.77}}, {"state": "the saddle", "is": "a saddle", "energy_eV": -0.64, "lengths_Å": {"H95–N103": 1.07, "Si96–O94": 2.65, "O94–H95": 1.59, "Si96–N103": 1.85}, "angles_deg": {"O94–H95–N103": 141, "Si96–N103–H95": 95, "H95–O94–Si96": 57, "N103–Si96–O94": 65}, "bonded_neighbours_Å": {"O94": "Si79 1.56", "H95": "N103 1.07", "Si96": "H99 1.46, H98 1.47, H97 1.49, N103 1.85", "N103": "H95 1.07, C101 1.52, C104 1.52, Si96 1.85"}, "bader_charges_e": {"O94": -1.54, "H95": 0.55, "Si96": 2.7, "N103": -1.4}, "gap_eV": {"r²SCAN+rVV10": 4.41, "HSE06-D3(BJ)": 5.44}, "dipole_e_Å": -0.1}, {"state": "intermediate 1", "is": "a minimum", "energy_eV": -1.0, "lengths_Å": {"H95–N103": 1.02, "Si96–O94": 1.81, "O94–H95": 2.12, "Si96–N103": 2.0}, "bonded_neighbours_Å": {"O94": "Si79 1.58, Si96 1.81", "H95": "N103 1.02", "Si96": "H98 1.49, H99 1.49, H97 1.53, O94 1.81, N103 2.00", "N103": "H95 1.02, C101 1.51, C104 1.51, Si96 2.00"}, "bader_charges_e": {"O94": -1.63, "H95": 0.47, "Si96": 2.81, "N103": -1.27}, "gap_eV": {"r²SCAN+rVV10": 3.7, "HSE06-D3(BJ)": 4.5}, "dipole_e_Å": -0.69}, {"state": "the path's end", "is": "a minimum", "energy_eV": -1.51, "lengths_Å": {"H95–N103": 1.02, "Si96–O94": 1.66, "O94–H95": 2.39, "Si96–N103": 3.31}, "bonded_neighbours_Å": {"O94": "Si79 1.61, Si96 1.66", "H95": "N103 1.02", "Si96": "H98 1.47, H97 1.47, H99 1.49, O94 1.66", "N103": "H95 1.02, C104 1.47, C101 1.47"}, "bader_charges_e": {"O94": -1.63, "H95": 0.4, "Si96": 2.78, "N103": -1.13}, "gap_eV": {"r²SCAN+rVV10": 3.12, "HSE06-D3(BJ)": 4.03}, "dipole_e_Å": -0.46}, {"state": "the surface after the step", "is": "a minimum", "lengths_Å": {"Si96–O94": 1.64}, "stiff_vibrations_per_cm": [2216, 2239, 2248], "bonded_neighbours_Å": {"O94": "Si79 1.61, Si96 1.64", "Si96": "H97 1.48, H99 1.48, H98 1.48, O94 1.64"}, "bader_charges_e": {"O94": -1.64, "Si96": 2.78}, "gap_eV": {"r²SCAN+rVV10": 5.79, "HSE06-D3(BJ)": 6.86}, "band_edges_from_the_vacuum_eV": {"r²SCAN+rVV10": {"highest_filled": -7.93, "lowest_empty": -2.14}, "HSE06-D3(BJ)": {"highest_filled": -8.82, "lowest_empty": -1.96}}, "dipole_e_Å": -0.39}, {"state": "the leaving gas", "is": "a molecule of C₆H₁₅N", "lengths_Å": {"H95–N103": 1.02}, "stiff_vibrations_per_cm": [1333, 1340, 1486, 2901, 3006, 3444], "bonded_neighbours_Å": {"H95": "N103 1.02", "N103": "H95 1.02, C104 1.46, C101 1.47"}, "bader_charges_e": {"H95": 0.37, "N103": -1.12}, "homo_lumo_gap_eV": {"r²SCAN+rVV10": 5.01, "HSE06-D3(BJ)": 5.45}}]}, "structures": {"about": "Positions in Å of the reacting groups and the atoms that hold them, with the vacuum along +z. The slab is periodic in its plane, so two bonded atoms may be printed a cell apart. The minima and saddles are r²SCAN+rVV10's.", "the path's start": "Si79 -0.63 6.32 14.94; O94 -0.03 5.11 15.78; H95 0.93 4.83 15.91; Si96 1.70 3.95 18.20; H97 2.81 3.74 19.16; H98 0.70 2.87 18.37; H99 1.06 5.25 18.49; C100 3.52 6.04 16.95; C101 3.65 4.60 16.44; C102 4.22 4.62 15.03; N103 2.32 3.92 16.53; C104 2.29 2.57 15.87; C105 3.06 1.52 16.65; C106 0.88 2.11 15.56; H107 2.78 6.58 16.35; H108 3.23 6.10 18.00; H109 4.48 6.54 16.85; H110 4.37 4.08 17.09; H111 3.51 5.06 14.32; H112 4.51 3.63 14.67; H113 5.12 5.25 15.03; H114 2.79 2.71 14.90; H115 2.59 1.31 17.62; H116 4.10 1.81 16.83; H117 3.08 0.58 16.10; H118 0.34 2.82 14.92; H119 0.93 1.15 15.03; H120 0.28 1.95 16.46", "the saddle": "Si79 -0.56 6.27 14.94; O94 0.25 5.13 15.65; H95 1.72 4.53 15.56; Si96 1.62 4.30 17.76; H97 2.66 3.87 18.73; H98 0.45 3.43 17.91; H99 1.35 5.72 17.97; C100 3.84 6.00 16.55; C101 3.83 4.57 16.03; C102 4.37 4.54 14.61; N103 2.44 3.97 16.14; C104 2.36 2.52 15.67; C105 3.05 1.58 16.65; C106 0.93 2.11 15.39; H107 3.12 6.61 16.00; H108 3.62 6.06 17.62; H109 4.84 6.41 16.39; H110 4.47 3.95 16.68; H111 3.73 5.12 13.94; H112 4.49 3.54 14.20; H113 5.35 5.01 14.62; H114 2.91 2.51 14.72; H115 2.53 1.56 17.61; H116 4.10 1.82 16.81; H117 3.01 0.57 16.24; H118 0.41 2.83 14.76; H119 0.95 1.14 14.87; H120 0.35 1.98 16.30", "the path's end": "Si79 -0.66 6.38 14.96; O94 0.02 5.23 15.87; H95 2.01 4.02 15.34; Si96 0.01 4.93 17.50; H97 1.16 5.58 18.16; H98 0.00 3.48 17.74; H99 -1.25 5.52 18.03; C100 3.84 5.60 16.65; C101 3.94 4.26 15.94; C102 4.45 4.45 14.51; N103 2.64 3.58 16.01; C104 2.66 2.14 15.74; C105 3.24 1.38 16.92; C106 1.23 1.67 15.47; H107 3.07 6.22 16.17; H108 3.58 5.47 17.70; H109 4.79 6.14 16.58; H110 4.65 3.63 16.48; H111 3.83 5.18 13.98; H112 4.45 3.52 13.93; H113 5.47 4.85 14.51; H114 3.27 1.91 14.84; H115 2.66 1.60 17.82; H116 4.29 1.65 17.11; H117 3.22 0.30 16.74; H118 0.77 2.22 14.65; H119 1.22 0.60 15.22; H120 0.62 1.82 16.36"}, "run_times": ["search for the step's paths with the learned potential PET-MAD and D3(BJ) (120 atoms): 3,307 s on 16 vCPUs (AMD EPYC).", "first guesses at the step's saddles with the learned potential PET-MAD and D3(BJ) (120 atoms): 516 s on 16 vCPUs (AMD EPYC).", "searches for saddles and their ends with a learned potential, and not DFT, 3 runs (120 atoms): 38 to 131 s each on one shared H100.", "relaxations with a learned potential, and not DFT, 2 runs (98 to 120 atoms): 36 to 54 s each on one shared H100.", "checks of the proposed structures with the learned potential PET-MAD and D3(BJ), 2 runs (120 atoms): 102 to 317 s each on 8 vCPUs (AMD EPYC).", "search for the lowest product with the learned potential PET-MAD and D3(BJ) (120 atoms): 416 s on 16 vCPUs (AMD EPYC).", "single points of a molecule or a capped cluster in HSE06-D3(BJ), ωB97M-V, r²SCAN+rVV10, in a triple-zeta basis, in PySCF, 8 runs (6 to 31 atoms): 17 to 302 s each on 8 vCPUs (AMD EPYC).", "CCSD(T) of a molecule or a capped cluster in a triple-zeta basis, with MP2 in a quadruple-zeta one, in PySCF, 3 runs (6 to 22 atoms): 13 to 397 s each on 8 vCPUs (AMD EPYC).", "CCSD(T) of a molecule or a capped cluster in a triple-zeta basis, with MP2 in a quadruple-zeta one, in PySCF, 5 runs (25 to 31 atoms): 597 to 2,593 s each on 16 vCPUs (AMD EPYC, Intel Xeon)."]}